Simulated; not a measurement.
{"formula": "MoAl3", "space_group": "C2/m", "property": "relaxed structure and formation energy", "method": {"name": "r²SCAN", "program": "our DFT code", "known_error": "On alloys and other crystals with few anions or none in our tests, it missed measured formation enthalpies by 0.05 eV per atom and volumes by 1.5% on average."}, "notes": ["The hull is built from a list of measured and predicted phases of these elements, in the same method. Most of those were relaxed by a learned potential and then loosely by DFT, which in a few left the potential's cell as it was.", "In our tests the cohesive energies of 22 transition metals missed by 0.4 eV per atom on average, and a compound carries its elements' errors in proportion.", "A label such as Mo1 counts that element's sites, in the structure's order.", "The formation energy is relative to bcc Mo and fcc Al."], "caution": "Some of these results are doubtful; see the notes after them.", "values": {"formation_energy_eV_per_atom": -0.355, "energy_above_hull_meV_per_atom": 0, "cohesive_energy_eV_per_atom": 4.46, "band_gap_eV": 0.0, "states_at_fermi_level_per_eV_per_atom": 0.02, "unenhanced_sommerfeld_coefficient_mJ_per_K2_per_mol_of_atoms": 0.06, "density_g_per_cm3": 4.91, "volume_Å3_per_atom": 14.97, "magnetic_order": "none", "dimensions_of_bonding": 3, "is_polar": false, "nearest_neighbours_Å": {"Mo–Al": 2.56, "Al–Al": 2.64}, "neighbours": {"Mo1": "11 Al at 2.56 to 2.81 Å", "Mo2": "12 Al at 2.60 to 2.97 Å [cuboctahedron]", "Al1": "9 Al (8 at 2.69 to 2.86 and 1 at 3.27 Å) and 3 Mo (2 at 2.74 and 1 at 2.78 Å)", "Al2 and Al3": "8 Al at 2.65 to 2.87 Å and 4 Mo at 2.72 to 2.83 Å [cuboctahedron]", "Al4": "4 Mo (2 at 2.56 and 2 at 2.60 Å) and 8 Al at 2.75 to 2.93 Å [cuboctahedron]", "Al5": "9 Al at 2.67 to 3.11 Å and 3 Mo (2 at 2.72 and 1 at 2.97 Å) [cuboctahedron]", "Al6": "7 Al at 2.64 to 3.11 Å and 5 Mo (4 at 2.81 and 1 at 2.97 Å) [cuboctahedron]"}, "shortest_distances_of_other_pairs_Å": {"Mo–Mo": 3.42}, "lowest_mixture_of_other_formulas": [{"formula": "Mo3Al8", "space_group": "C2/m", "share_of_atoms": 0.786, "formation_energy_eV_per_atom": -0.372, "structure_is_from": "the Materials Project"}, {"formula": "MoAl5", "space_group": "P6_322", "share_of_atoms": 0.214, "formation_energy_eV_per_atom": -0.266, "structure_is_from": "the Materials Project"}], "energy_above_that_mixture_meV_per_atom": -5}, "measured": ["Measured at an unlisted temperature, in space group Cm: a = 16.396 Å, b = 3.594 Å, c = 8.386 Å and β = 101.88° (Metallurgical Transactions A: Physical Metallurgy and Materials Science 22, 1729, 1991; COD 1522870). The relaxed volume is 0.9% smaller. The relaxed crystal is more symmetric than the measured one: its cell's shape differs by strains of up to 0.3%, and its atoms are displaced by up to 0.17 Å.", "Measured on MoAl3 (phase not stated): band gap 0 eV (metallic, no gap).", "Measured on Al3Mo (Cm): volume 15.11 Å³/atom (diffraction)."], "structure": {"cell": {"a": 16.374, "b": 3.585, "c": 8.345, "beta": 102.07}, "sites": [["Mo", "4i", 0.0734, 0, 0.1788], ["Mo", "4i", 0.3048, 0, 0.272], ["Al", "4i", 0.0655, 0, 0.6776], ["Al", "4i", 0.1875, 0, 0.9698], ["Al", "4i", 0.1889, 0, 0.4799], ["Al", "4i", 0.3124, 0, 0.7795], ["Al", "4i", 0.4343, 0, 0.5798], ["Al", "4i", 0.4401, 0, 0.0842]], "relaxed_in": "r²SCAN", "before_relaxation": {"source": "a measured one from the Crystallography Open Database", "space_group": "Cm", "cell": {"a": 16.396, "b": 3.594, "c": 8.386, "beta": 101.88}, "sites": [["Mo", "2a", 0, 0, 0], ["Mo", "2a", 0.125, 0, 0.3491], ["Mo", "2a", 0.375, 0, 0.4497], ["Mo", "2a", 0.75, 0, 0.8994], ["Al", "2a", 0, 0, 0.5], ["Al", "2a", 0.125, 0, 0.8491], ["Al", "2a", 0.25, 0, 0.1494], ["Al", "2a", 0.25, 0, 0.6494], ["Al", "2a", 0.375, 0, 0.9497], ["Al", "2a", 0.5, 0, 0.25], ["Al", "2a", 0.5, 0, 0.75], ["Al", "2a", 0.625, 0, 0.0741], ["Al", "2a", 0.625, 0, 0.5991], ["Al", "2a", 0.75, 0, 0.3994], ["Al", "2a", 0.875, 0, 0.1997], ["Al", "2a", 0.875, 0, 0.6997]]}}, "notes_on_the_results": {"notes": ["DFT reaches this structure both by itself and after a learned potential has taken the relaxation's first steps. No distortion of lower symmetry was looked for, except any that an order of spins or orbitals brings, so the crystal may be unstable against one.", "The states at the Fermi level are averaged over about 0.1 eV. Its bands overlap so little that this average may be what gives it most of them, so they and the Sommerfeld coefficient are only rough.", "The crystal's relaxation began in space group Cm with 16 atoms in the primitive cell, and ended within 0.03 Å of the higher symmetry of space group C2/m.", "An estimate puts this formula's other structure higher. It rests on a stored DFT result in VASP's r²SCAN, shifted by a fit to the scale of our DFT code's r²SCAN. Only the shift depends on a structure that a learned potential relaxed. The nearest is in space group I4/mmm, and is estimated to lie about 45 meV per atom higher.", "The relaxed crystal is itself among the listed phases, one from the Materials Project, and the Materials Project or the COD lists a sample in its space group.", "No moments survive from a start with parallel spins.", "It has no gap, as the valence and conduction bands overlap, by at least 0.07 eV.", "Its bands, in r²SCAN, touch or overlap only slightly, and that functional can close a real gap."]}, "run_times": {"relaxation_and_ground_state": ["Our DFT code, r²SCAN single point, 2 runs (16 atoms, 60 k-points, spin-polarised): 68 to 70 s each on 4 vCPUs (Intel Xeon).", "Our DFT code, r²SCAN single point, 3 runs (16 atoms): from 5 s (160 k-points, light settings) to 46 s (450 k-points) on 16 vCPUs (Intel Xeon), summing to 63 s.", "Our DFT code, r²SCAN relaxation, 2 runs (16 atoms): 16 s (80 k-points, 5 steps) and 3.4 min (192 k-points, 8 steps) on 16 vCPUs (Intel Xeon).", "Our DFT code, r²SCAN single point with band energies, 3 runs (16 atoms, 192 k-points): from 6 s (bands at 15 k-points) to 16 s (bands at 282 k-points) on 16 vCPUs (Intel Xeon), summing to 30 s.", "Together these used 93 vCPU-minutes."]}}